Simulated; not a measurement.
{"formula": "ThCo2Sn2", "space_group": "P4/nmm", "property": "relaxed structure and formation energy", "method": {"name": "r²SCAN", "program": "our DFT code", "known_error": "On magnetic metals in our tests, it missed measured formation enthalpies by 0.08 eV per atom and volumes by 2% on average. Its competing phases and elements may have used one too. Put on one zero, their energies agreed within 0.13 meV per atom in nine of ten, but about one magnetic run in fifty ended in another state."}, "notes": ["A learned potential took the relaxation's first steps, and DFT finished it. No distortion of lower symmetry was looked for, except any that an order of spins or orbitals brings, so the crystal may be unstable against one.", "The values with spin–orbit coupling rest on a further run, with no atom moved and the spins started along c. All the others leave it out. In our tests on ThN and ThTe, the coupling raised the formation energy by 0.01 eV per atom in our DFT code, but by 0.06 and 0.03 in VASP.", "The hull is built from a list of measured and predicted phases of these elements, in the same method. Most of those were relaxed by a learned potential and then loosely by DFT, which in a few left the potential's cell as it was.", "In our tests the cohesive energies of 22 transition metals missed by 0.4 eV per atom on average, and a compound carries its elements' errors in proportion.", "In our tests the cohesive energies of Th to Cm missed by up to 1 eV per atom.", "The states at the Fermi level are averaged over about 0.1 eV.", "A label such as Co1 counts that element's sites, in the structure's order.", "The formation energy is relative to fcc Th, ferromagnetic fcc Co (lower in r²SCAN than its usual form) and grey Sn.", "r²SCAN puts the magnetic metals Cr, Fe and Co too low in energy beside many of their compounds, so one that has been made can seem unstable, most of all where that element is among its competing phases. In our tests, the formation energies of CoSb, Co₂P, Zr₂Co, HfCo₂, FeGe, FeSi and Cr₃Si lay about 0.1 to 0.2 eV per atom above measured ones, but those of Pt's alloys with Cr or Fe (CrPt₃, FePt, FePt₃ and Fe₃Pt) lay about as far below. r²SCAN puts grey tin, the reference for Sn, about 0.1 eV per atom too far below white tin, the metal (against the real difference in Mehl et al., arXiv:2010.07168). So a metal's formation energy can be about 0.1 eV too high for each Sn atom, as our fit to measured intermetallics also finds, with a wide scatter. That changes its energy above the hull only where elemental Sn is a competing phase.", "Thorium has no stable isotope, so this crystal is radioactive.", "r²SCAN can give a metal moments that are too large, or that the real one lacks, and can choose the wrong order."], "caution": "Some of these results are doubtful; see the notes after them.", "structure": {"origin_choice": 2, "cell": {"a": 4.42, "c": 10.199}, "sites": [["Th", "2c", 0.25, 0.25, 0.237], ["Co", "2a", 0.75, 0.25, 0], ["Co", "2c", 0.25, 0.25, 0.6311], ["Sn", "2b", 0.75, 0.25, 0.5], ["Sn", "2c", 0.25, 0.25, 0.8744]], "relaxed_in": "r²SCAN", "before_relaxation": {"source": "a calculated one from the Materials Project", "space_group": "P4/nmm", "origin_choice": 2, "cell": {"a": 4.46, "c": 9.982}, "sites": [["Th", "2c", 0.25, 0.25, 0.2329], ["Co", "2a", 0.75, 0.25, 0], ["Co", "2c", 0.25, 0.25, 0.627], ["Sn", "2b", 0.75, 0.25, 0.5], ["Sn", "2c", 0.25, 0.25, 0.8741]]}}, "values": {"formation_energy_eV_per_atom": -0.261, "energy_above_hull_meV_per_atom": 89, "cohesive_energy_eV_per_atom": 4.64, "band_gap_eV": 0.0, "states_at_fermi_level_per_eV_per_atom": 0.57, "unenhanced_sommerfeld_coefficient_mJ_per_K2_per_mol_of_atoms": 1.35, "density_g_per_cm3": 9.79, "volume_Å3_per_atom": 19.93, "magnetic_order": "antiferromagnetic", "kind_of_order_is_decided_in_this_method": true, "net_moment_μB_per_formula_unit": 0.0, "formation_energy_with_spin_orbit_eV_per_atom": -0.261, "band_gap_with_spin_orbit_eV": 0.0, "states_at_fermi_level_with_spin_orbit_per_eV_per_atom": 0.57, "dimensions_of_bonding": 3, "is_polar": false, "nearest_neighbours_Å": {"Co–Sn": 2.48, "Th–Co": 3.28}, "neighbours": {"Th": "8 Co (4 at 3.28 and 4 at 3.40 Å) and 8 Sn (4 at 3.33 and 4 at 3.48 Å) [1 more Sn at 3.70 Å]", "Co1": "4 Sn at 2.55 Å, 4 Co at 3.13 Å and 4 Th at 3.28 Å", "Co2": "5 Sn (1 at 2.48 and 4 at 2.58 Å) and 4 Th at 3.40 Å", "Sn1": "4 Co at 2.58 Å, 4 Sn at 3.13 Å and 4 Th at 3.48 Å [distorted cuboctahedron]", "Sn2": "5 Co (1 at 2.48 and 4 at 2.55 Å) and 4 Th at 3.33 Å [1 more Th at 3.70 Å]"}, "lowest_mixture_of_other_formulas": [{"formula": "ThSn2", "space_group": "Cmcm", "share_of_atoms": 0.6, "formation_energy_eV_per_atom": -0.583, "structure_is_from": "the Materials Project"}, {"formula": "Co", "share_of_atoms": 0.4}], "energy_above_that_mixture_meV_per_atom": 89}, "notes_on_the_results": {"notes": ["Learned potentials relaxed some other structures of this formula and put them higher, and DFT didn't calculate them, so one may still be lower.", "In its magnetic order, a distortion strains the crystal by up to 0.6% and shifts atoms by up to 0.05 Å, which is averaged out in the structure that is given."]}, "run_times": {"relaxation_and_ground_state": ["Our DFT code, r²SCAN single point, 3 runs (10 atoms, spin-polarised): from 3.1 min (75 k-points) to 6.2 min (256 k-points, light settings) on 4 vCPUs (Intel Xeon), summing to 13 min.", "Our DFT code, r²SCAN single point, 2 runs (20 atoms, 128 k-points, spin-polarised, light settings): 2.9 to 5.6 min each on 16 vCPUs.", "Our DFT code, r²SCAN single point, 2 runs (20 atoms, 128 k-points, spin-polarised, light settings): 83 to 90 s each on one H100 GPU.", "Our DFT code, r²SCAN relaxation (10 atoms, 196 k-points, spin-polarised, 5 steps): 59 s on 4 vCPUs (Intel Xeon Platinum 8259CL).", "Our DFT code, r²SCAN relaxation (20 atoms, 100 k-points, spin-polarised, 7 steps): 7 s on one H100 GPU.", "Our DFT code, r²SCAN single point, 11 runs: from 8 s (10 atoms, 256 k-points, light settings) to 88 s (20 atoms, 216 k-points, spin-polarised) on 4 vCPUs, summing to 7.5 min.", "Our DFT code, r²SCAN single point, 2 runs (20 atoms, 128 k-points, spin-polarised, light settings): 3 s each on one H100 GPU.", "Our DFT code, r²SCAN single point, 4 runs (20 atoms, 128 k-points, spin-polarised, light settings): 17 to 38 s each on 16 vCPUs, summing to 1.8 min.", "Our DFT code, r²SCAN single point with band energies (20 atoms, 216 k-points, bands at 154 k-points, spin-polarised): 76 s on 16 vCPUs (AMD EPYC).", "Our DFT code, r²SCAN single point with density of states (20 atoms, 60 k-points, 480-point k-mesh for the density of states, spin-polarised): 70 s on 16 vCPUs (AMD EPYC).", "Our DFT code, r²SCAN+SOC single point with density of states (20 atoms, 60 k-points, 480-point k-mesh for the density of states): 36 min on 16 vCPUs (AMD EPYC).", "Together these used 15 vCPU-hours and 3.1 min of an H100."]}}